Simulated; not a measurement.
{"formula": "Sc2S3", "space_group": "P-1", "property": "electronic permittivity and Born charges", "method": {"name": "HSE06 perturbation theory, with the ions held, on the structure from r²SCAN", "program": "dft", "known_error": "In our tests of HSE06 on 19 crystals without moments, the electronic permittivity was typically 2% from the measured one, and at worst 35% too low."}, "notes": ["The indices and the reflectance, at normal incidence, hold well below the gap and above the vibrations, and the polarisability is by Clausius and Mossotti's relation. A single permittivity is a mean over directions, and the single index and the reflectance follow from the mean electronic permittivity. The principal indices are listed lowest first, and the birefringence is their spread.", "Tensors have x along a and y in the plane of a and b, and a Born tensor is that of the atom at its site's listed position, with a row for each direction of the field. An element's sites are numbered in the structure's order.", "The structure's stability wasn't tested in HSE06.", "The remaining notes are on the crystal's structure and ground state.", "The gap in r²SCAN is typically 20 to 30% too narrow, by our tests."], "caution": "The crystal's structure or ground state is in some doubt; see the notes after the results.", "structure": {"cell": {"a": 6.41, "b": 6.409, "c": 12.266, "alpha": 79.98, "beta": 85.02, "gamma": 60.04}, "sites": [["Sc", "1a", 0, 0, 0], ["Sc", "1g", 0, 0.5, 0.5], ["Sc", "2i", 0.3324, 0.3327, 0], ["Sc", "2i", 0.3329, 0.8409, 0.4778], ["Sc", "2i", 0.3349, 0.7474, 0.7531], ["S", "2i", 0.0086, 0.7069, 0.8806], ["S", "2i", 0.0258, 0.1134, 0.6186], ["S", "2i", 0.3214, 0.4858, 0.6185], ["S", "2i", 0.3335, 0.0309, 0.8806], ["S", "2i", 0.343, 0.6171, 0.1213], ["S", "2i", 0.3467, 0.218, 0.3815]], "relaxed_in": "r²SCAN", "starting_structure": "a guess, made by putting other elements into another crystal's structure, and relaxing or resizing it with learned potentials"}, "values": {"electronic_permittivity": 6.34, "refractive_index": 2.52, "principal_refractive_indices": [2.449, 2.55, 2.556], "birefringence": 0.107, "reflectance_below_the_gap": 0.186, "electronic_polarisability_Å3_per_formula_unit": 16.4, "electronic_permittivity_tensor": [[6.5, -0.01, 0], [-0.01, 6.53, 0], [0, 0, 6.0]], "born_charges_e": [{"site": "Sc1", "mean": 3.56, "tensor": [[3.66, -0.77, -0.06], [-0.78, 4.57, 0.12], [0.05, -0.08, 2.44]]}, {"site": "Sc2", "mean": 3.88, "tensor": [[4.57, -0.55, 0.01], [0.55, 4.57, 0], [0.01, 0.01, 2.5]]}, {"site": "Sc3", "mean": 3.53, "tensor": [[4.3, 0.38, 0.04], [0.37, 3.86, -0.07], [-0.04, 0.07, 2.42]]}, {"site": "Sc4", "mean": 3.4, "tensor": [[3.96, 0.3, 0], [-0.3, 3.96, 0], [0, 0, 2.27]]}, {"site": "Sc5", "mean": 4.45, "tensor": [[3.47, -0.04, 0], [-0.01, 3.49, 0], [0, 0, 6.37]]}, {"site": "S1", "mean": -2.53, "tensor": [[-2.98, 0.01, 0.89], [0.04, -2.35, -0.01], [0.88, -0.01, -2.25]]}, {"site": "S2", "mean": -2.53, "tensor": [[-2.58, 0.3, -0.37], [0.3, -2.77, 0.8], [-0.39, 0.8, -2.26]]}, {"site": "S3", "mean": -2.53, "tensor": [[-2.45, -0.24, -0.51], [-0.24, -2.88, -0.73], [-0.5, -0.75, -2.27]]}, {"site": "S4", "mean": -2.53, "tensor": [[-2.48, -0.26, -0.45], [-0.27, -2.84, -0.77], [-0.42, -0.78, -2.26]]}, {"site": "S5", "mean": -2.43, "tensor": [[-2.38, 0.27, -0.45], [0.28, -2.7, 0.8], [-0.45, 0.76, -2.22]]}, {"site": "S6", "mean": -2.53, "tensor": [[-2.98, -0.08, 0.89], [-0.07, -2.35, -0.08], [0.9, -0.06, -2.27]]}]}, "ground_state": {"method": "r²SCAN", "program": "dft", "energy_above_hull_meV_per_atom": 12, "magnetic_order": "none"}, "notes_on_the_results": {"notes": ["The remaining notes are on the crystal's structure and ground state.", "The crystal lies 12 meV per atom above another structure of this formula, one from the Materials Project in space group Fddd."]}, "run_times": {"this_property": ["HSE06 single point (20 atoms, 18 k-points): 28 s on 16 vCPUs (AMD EPYC).", "HSE06 DFPT permittivity and Born charges with their ground state (20 atoms, 18 k-points, further k-points of its own for the field's response): 1.7 min on 32 vCPUs (AMD EPYC).", "Together these used 62 vCPU-minutes."]}}